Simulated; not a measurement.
{"material": "amorphous SiO₂/largely crystalline HfO₂ with an oxide layer of 50% In and 50% U", "family": "dipole layers between amorphous silica and largely crystalline hafnia", "design": {"dopant": "U", "codopant": "In", "share": 50}, "added_cations_1e14_per_cm2": {"In": 3.63, "U": 3.63}, "method": "Learned potentials made this structure. NEP89 quenched the two films, and PET-MAD relaxed them, and then, with every mass set to 25 u, melted the middle of the stack at 5000 K, held it at 3200 K for 4.5 ps, cooled it to 1400 K in 9 ps and then to 100 K, and relaxed it. r²SCAN at 500 eV (PAW, Γ point, dipole correction) then relaxed it for up to 12 steps, towards 0.12 eV/Å. Atoms tagged 0 stayed where the potentials put them, and those tagged 2 moved as one body. The undoped stacks' and crystalline oxides' values were calculated beforehand in the DFT code, with the same PAW files. A threshold shift is the vacuum step of a blank, which is the same stack with a layer of HfO₂, less this stack's.", "check_against_measurements": "This method missed its check: for six elements, differences between mean shifts were 0.32 V off, where 0.25 was allowed and predicting no change gives 0.44. That supports a large change's direction, and not its size. The other quantities are unchecked. No measured shift was compared for In. No measured shift was compared for U.", "limits": "There is no silicon channel, gate metal or fixed charge, and the layer was put at the interface by hand. The potentials have no explicit long-range electrostatics. PET-MAD's energies favour large dipoles more than r²SCAN's do, so it probably exaggerates differences between layers. The slab's free faces can set its gap. The melt's height is fixed by an assumed volume for each oxide, which the added thickness mostly repeats.", "note": "This is one small glass. Its step scatters from glass to glass by 0.6 to 1.2 V, depending on the layer, so only the mean of many is a prediction. A state's shares are as the DFT code divides it among the atoms, and another division would give other shares.", "zero_of_the_shifts": "The blank only adds HfO₂ to HfO₂, which should shift nothing, yet its vacuum step lies 0.26 ± 0.05 V from that of the stack with no layer, for an unknown cause. So the zero of these shifts is unsure by about that much, and those from the blank were mostly more negative than the measured ones. This layer's mean shift is negative from the blank and positive from the stack with no layer, so the calculation doesn't show which way it moves a threshold.", "threshold_shift_of_all_cells_V": {"mean": -0.14, "standard_error": 0.062, "cells": 125, "mean_from_the_stack_with_no_layer": 0.115}, "r2SCAN": {"vacuum_step_hafnia_less_silica_eV": -1.453, "slab_gap_eV": 1.318, "highest_filled_state_shares": {"O": 0.94, "Si": 0.01, "Hf": 0.0, "U": 0.01, "In": 0.04}, "lowest_empty_state_shares": {"O": 0.09, "Si": 0.0, "Hf": 0.0, "U": 0.91, "In": 0.0}, "threshold_shift_V": 0.084, "largest_force_left_eV_per_angstrom": 0.111, "dopants": {"In": {"effective_coordination_number": 4.85, "oxygen_bond_angstrom": 2.132, "share_of_its_oxygens_on_Si": 0.12, "share_of_its_oxygens_on_Hf": 0.38}, "U": {"effective_coordination_number": 4.44, "oxygen_bond_angstrom": 2.008, "share_of_its_oxygens_on_Si": 0.1, "share_of_its_oxygens_on_Hf": 0.5}}, "Si_O_Si_bridges": 45, "oxygens_on_one_Si": 6, "O_O_bonds": 0}, "structure_from_the_learned_potentials": {"cell_angstrom": [10.5, 10.5, 30.0], "elements": "O O Si O O O O Si Si O O Si O O O Si O O Si Si Si O O Si O O O Si O O Si Si O O O O O Si Si O O O Si Si O O Si O O Si O O O O O O O O O Si O Si Si O O O O Si Si O O Si Hf O O O Hf Hf O O O Hf O Hf O Hf Hf O O Hf Hf O O O O Hf O O O O Hf Hf O Hf Hf O O O O O O O O O Hf Hf Hf Hf O O O O O Hf O O Hf O O O O Hf O O O Hf Hf O O O Hf O O O O O U O O O O O U In O U In O In O U O O O O In O O O O", "tags": "10001011101011000110110111110011001110110101000100010101111001010000100011221212111121222222212221121212211211221112122212211111111212221122122111111111111111111111111111", "positions_angstrom": [[9.465, 1.864, 11.016], [0.514, 7.755, 8.109], [7.578, 5.099, 6.148], [5.448, 2.96, 7.502], [9.676, 9.559, 10.99], [6.96, 9.418, 5.93], [7.3, 8.183, 11.429], [8.483, 2.988, 11.702], [3.469, 0.018, 9.56], [1.35, 4.02, 5.563], [4.745, 5.366, 16.714], [0.034, 3.964, 6.548], [3.007, 10.321, 11.127], [6.058, 6.048, 12.496], [3.249, 5.728, 5.793], [6.077, 6.374, 8.401], [7.47, 6.648, 5.574], [9.904, 6.194, 9.883], [9.106, 0.46, 10.298], [3.808, 7.034, 6.558], [5.629, 3.035, 10.937], [7.196, 3.324, 10.717], [5.039, 7.69, 5.729], [8.784, 8.576, 11.98], [9.45, 7.107, 12.265], [7.541, 0.12, 10.548], [5.449, 1.442, 10.743], [4.694, 5.11, 12.727], [6.71, 7.757, 7.834], [0.316, 5.029, 7.739], [6.144, 0.295, 9.807], [3.182, 8.928, 11.994], [4.504, 6.445, 7.932], [2.979, 3.756, 7.634], [8.003, 2.424, 13.081], [4.707, 8.256, 11.88], [9.207, 4.442, 11.725], [4.164, 3.02, 8.459], [9.992, 5.796, 11.462], [1.903, 2.244, 17.24], [4.05, 3.232, 5.311], [1.994, 5.983, 9.485], [5.555, 2.891, 5.895], [5.96, 7.315, 11.408], [9.461, 0.794, 8.742], [3.743, 1.508, 8.867], [9.966, 0.881, 7.212], [4.917, 9.745, 9.607], [0.534, 10.145, 6.899], [2.902, 4.169, 6.043], [2.411, 9.718, 8.639], [5.986, 6.491, 10.005], [6.595, 4.036, 5.383], [5.079, 3.585, 12.371], [0.008, 2.388, 6.935], [8.425, 7.275, 18.898], [9.629, 5.234, 17.002], [3.625, 5.616, 11.632], [2.233, 7.836, 11.258], [0.559, 6.25, 8.75], [9.084, 4.483, 5.982], [4.725, 6.397, 15.456], [1.488, 8.949, 7.553], [4.684, 3.751, 9.803], [8.576, 0.774, 6.402], [6.12, 1.372, 5.72], [6.996, 5.216, 7.683], [7.029, 0.372, 6.656], [2.262, 6.239, 11.068], [2.605, 8.134, 6.667], [6.599, 0.377, 8.281], [6.583, 7.89, 6.21], [1.779, 2.069, 19.377], [3.033, 9.06, 20.985], [6.554, 5.556, 24.681], [1.635, 0.308, 22.875], [4.476, 3.819, 20.608], [2.746, 9.055, 23.157], [8.518, 7.311, 15.418], [9.412, 3.806, 22.677], [7.014, 8.972, 17.175], [1.783, 5.577, 19.302], [0.65, 3.816, 19.12], [9.713, 3.809, 20.573], [4.112, 2.058, 24.646], [1.863, 9.099, 19.148], [0.16, 0.304, 24.262], [4.165, 0.308, 22.681], [9.36, 2.057, 24.637], [2.749, 2.057, 23.166], [7.996, 5.555, 23.153], [9.359, 5.56, 24.633], [6.555, 9.051, 24.682], [3.071, 2.092, 21.034], [1.303, 2.056, 24.689], [5.41, 0.302, 24.266], [4.162, 3.805, 22.682], [0.352, 9.076, 20.589], [5.882, 7.244, 19.064], [6.881, 3.803, 22.874], [4.428, 7.327, 20.549], [5.409, 7.302, 24.26], [1.759, 9.475, 16.961], [5.41, 3.804, 24.267], [7.998, 2.054, 23.159], [8.275, 5.642, 21.024], [3.025, 5.52, 20.966], [1.632, 3.806, 22.876], [5.576, 5.548, 20.895], [5.551, 9.058, 20.767], [9.41, 7.304, 22.67], [6.882, 0.304, 22.872], [0.563, 7.308, 18.765], [1.87, 3.802, 14.898], [2.04, 8.382, 15.318], [0.157, 3.805, 24.265], [6.984, 9.035, 19.246], [2.746, 5.557, 23.16], [1.302, 5.558, 24.683], [9.414, 0.309, 22.675], [6.664, 4.066, 15.167], [4.16, 7.303, 22.676], [6.555, 2.052, 24.686], [4.416, 0.281, 20.565], [8.308, 0.221, 19.085], [0.483, 0.441, 18.864], [9.663, 0.314, 20.549], [5.61, 2.067, 20.715], [3.031, 7.345, 19.074], [9.915, 2.312, 15.802], [3.67, 7.55, 15.804], [0.157, 7.305, 24.257], [8.286, 8.988, 20.979], [1.629, 7.306, 22.865], [4.112, 9.053, 24.632], [7.996, 9.054, 23.152], [7.009, 5.576, 19.439], [0.314, 2.021, 20.836], [6.88, 7.305, 22.864], [1.304, 9.052, 24.682], [9.69, 7.358, 20.527], [9.361, 9.056, 24.627], [4.11, 5.558, 24.637], [8.302, 2.04, 20.979], [4.172, 5.414, 14.222], [5.806, 3.928, 18.964], [7.654, 9.116, 15.317], [9.451, 4.795, 14.337], [2.1, 5.072, 17.193], [3.176, 3.756, 19.062], [3.019, 0.325, 19.134], [2.651, 9.097, 13.516], [0.319, 4.475, 15.73], [7.558, 5.674, 14.447], [0.803, 6.899, 15.552], [6.999, 2.052, 19.048], [0.305, 0.702, 16.764], [9.654, 9.515, 16.276], [7.87, 2.437, 15.102], [5.78, 0.272, 18.963], [3.476, 3.68, 16.784], [7.08, 0.406, 15.11], [8.312, 3.896, 19.141], [7.494, 2.069, 17.261], [6.073, 7.131, 14.981], [9.822, 7.452, 17.073], [4.658, 2.336, 16.639], [0.307, 5.652, 20.744], [1.04, 5.569, 11.894], [8.562, 9.275, 13.417]]}, "structure_after_r2SCAN": {"cell_angstrom": [10.5, 10.5, 30.0], "elements": "O O Si O O O O Si Si O O Si O O O Si O O Si Si Si O O Si O O O Si O O Si Si O O O O O Si Si O O O Si Si O O Si O O Si O O O O O O O O O Si O Si Si O O O O Si Si O O Si Hf O O O Hf Hf O O O Hf O Hf O Hf Hf O O Hf Hf O O O O Hf O O O O Hf Hf O Hf Hf O O O O O O O O O Hf Hf Hf Hf O O O O O Hf O O Hf O O O O Hf O O O Hf Hf O O O Hf O O O O O U O O O O O U In O U In O In O U O O O O In O O O O", "tags": "10001011101011000110110111110011001110110101000100010101111001010000100011221212111121222222212221121212211211221112122212211111111212221122122111111111111111111111111111", "positions_angstrom": [[9.517, 1.892, 11.004], [0.514, 7.755, 8.109], [7.578, 5.099, 6.148], [5.448, 2.96, 7.502], [9.693, 9.559, 10.922], [6.96, 9.418, 5.93], [7.317, 8.259, 11.311], [8.525, 2.994, 11.72], [3.476, 0.026, 9.54], [1.35, 4.02, 5.563], [5.273, 5.68, 16.718], [0.034, 3.964, 6.548], [3.014, 10.37, 11.102], [6.134, 6.129, 12.431], [3.249, 5.728, 5.793], [6.077, 6.374, 8.401], [7.47, 6.648, 5.574], [9.904, 6.213, 9.896], [9.124, 0.491, 10.293], [3.808, 7.034, 6.558], [5.641, 3.062, 10.96], [7.22, 3.309, 10.759], [5.039, 7.69, 5.729], [8.771, 8.627, 11.92], [9.33, 7.098, 12.297], [7.554, 0.209, 10.564], [5.442, 1.469, 10.764], [4.81, 5.203, 12.76], [6.71, 7.757, 7.834], [0.316, 5.029, 7.739], [6.151, 0.335, 9.813], [3.247, 8.998, 11.973], [4.504, 6.445, 7.932], [2.979, 3.756, 7.634], [8.149, 2.423, 13.128], [4.754, 8.315, 11.841], [9.206, 4.473, 11.768], [4.164, 3.02, 8.459], [9.988, 5.82, 11.473], [2.355, 2.592, 17.225], [4.05, 3.232, 5.311], [1.991, 6.018, 9.526], [5.555, 2.891, 5.895], [5.99, 7.368, 11.357], [9.461, 0.794, 8.742], [3.743, 1.508, 8.867], [9.966, 0.881, 7.212], [4.932, 9.77, 9.608], [0.534, 10.145, 6.899], [2.902, 4.169, 6.043], [2.411, 9.718, 8.639], [5.978, 6.495, 9.991], [6.595, 4.036, 5.383], [5.129, 3.66, 12.392], [0.008, 2.388, 6.935], [8.916, 7.672, 18.895], [10.014, 5.572, 17.028], [3.619, 5.667, 11.762], [2.266, 7.885, 11.316], [0.559, 6.25, 8.75], [9.084, 4.483, 5.982], [5.193, 6.634, 15.4], [1.488, 8.949, 7.553], [4.696, 3.754, 9.808], [8.576, 0.774, 6.402], [6.12, 1.372, 5.72], [6.996, 5.216, 7.683], [7.029, 0.372, 6.656], [2.282, 6.288, 11.111], [2.605, 8.134, 6.667], [6.599, 0.377, 8.281], [6.583, 7.89, 6.21], [2.272, 2.446, 19.36], [3.546, 9.439, 20.979], [7.085, 5.944, 24.677], [2.166, 0.696, 22.871], [4.964, 4.204, 20.59], [3.277, 9.443, 23.153], [8.871, 7.606, 15.5], [9.943, 4.195, 22.672], [7.359, 9.304, 17.209], [2.284, 5.958, 19.273], [1.142, 4.2, 19.107], [10.232, 4.205, 20.57], [4.643, 2.446, 24.641], [2.356, 9.469, 19.148], [0.691, 0.693, 24.258], [4.696, 0.697, 22.677], [9.892, 2.446, 24.632], [3.28, 2.446, 23.162], [8.527, 5.944, 23.149], [9.89, 5.949, 24.628], [7.086, 9.439, 24.677], [3.574, 2.489, 21.016], [1.834, 2.444, 24.685], [5.942, 0.691, 24.262], [4.694, 4.193, 22.678], [0.864, 9.453, 20.586], [6.374, 7.618, 19.085], [7.412, 4.192, 22.87], [4.928, 7.704, 20.548], [5.94, 7.691, 24.255], [2.18, 9.803, 16.976], [5.941, 4.192, 24.263], [8.529, 2.443, 23.154], [8.792, 6.035, 21.007], [3.542, 5.889, 20.938], [2.163, 4.194, 22.871], [6.091, 5.923, 20.902], [6.056, 9.442, 20.771], [9.941, 7.693, 22.666], [7.413, 0.693, 22.867], [1.047, 7.671, 18.756], [2.237, 4.087, 14.952], [2.49, 8.642, 15.373], [0.688, 4.194, 24.26], [7.464, 9.425, 19.254], [3.277, 5.946, 23.155], [1.833, 5.947, 24.679], [9.945, 0.698, 22.67], [7.157, 4.449, 15.056], [4.691, 7.692, 22.671], [7.086, 2.44, 24.681], [4.91, 0.663, 20.559], [8.806, 0.61, 19.061], [0.962, 0.818, 18.858], [10.168, 0.682, 20.542], [6.107, 2.452, 20.736], [3.526, 7.726, 19.068], [10.285, 2.614, 15.85], [4.149, 7.809, 15.747], [0.688, 7.694, 24.252], [8.804, 9.38, 20.97], [2.16, 7.694, 22.86], [4.643, 9.442, 24.627], [8.527, 9.443, 23.147], [7.495, 5.949, 19.432], [0.812, 2.401, 20.824], [7.411, 7.693, 22.86], [1.835, 9.441, 24.677], [10.192, 7.735, 20.526], [9.892, 9.445, 24.622], [4.641, 5.947, 24.632], [8.8, 2.417, 20.968], [4.493, 5.547, 14.318], [6.311, 4.296, 18.979], [7.988, 9.401, 15.347], [9.964, 5.078, 14.328], [2.553, 5.436, 17.167], [3.684, 4.113, 19.004], [3.504, 0.698, 19.13], [2.839, 9.264, 13.506], [0.718, 4.751, 15.825], [8.087, 6.015, 14.281], [1.21, 7.221, 15.587], [7.51, 2.438, 19.096], [0.713, 1.001, 16.76], [10.006, 9.843, 16.266], [8.241, 2.747, 15.128], [6.272, 0.669, 18.979], [3.93, 4.025, 16.723], [7.45, 0.686, 15.191], [8.816, 4.261, 19.153], [7.866, 2.481, 17.276], [6.49, 7.379, 14.804], [10.259, 7.799, 17.079], [5.093, 2.677, 16.55], [0.83, 6.038, 20.738], [1.03, 5.655, 11.914], [8.604, 9.381, 13.326]]}, "run_times": ["melt and quench of 2 cells with the learned potential PET-MAD, 64 runs (170 atoms): 2,720 to 5,560 s each on 4 vCPUs (AMD EPYC, Intel Xeon).", "r²SCAN relaxation, 128 runs (170 atoms): 458 to 3,159 s each on 16 vCPUs (AMD EPYC, Intel Xeon).", "HSE06 single point, 4 runs (170 atoms): 828 to 1,350 s each on 16 vCPUs (AMD EPYC, Intel Xeon)."]}